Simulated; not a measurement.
{"formula": "EuPt4B", "space_group": "P6/mmm", "property": "magnetic moments under pressure", "method": {"name": "r²SCAN, from cells of slightly less and more volume with the shape and atoms relaxed, at 0 K", "program": "dft", "known_error": "In our tests of r²SCAN on three strongly magnetic metals, the net moment's fall with pressure was within 12% of the measured one in two of them, but three times too small in YFe₂, and in 29 crystals whose d ln m/d ln V was 1 or more, another meta-GGA found no magnetic order in half, and typically differed by a factor of two in the rest."}, "notes": ["The values leave out spin–orbit coupling.", "The remaining notes are on the crystal's structure and ground state.", "r²SCAN puts Eu's filled 4f levels too high, which narrows the gap of a compound of divalent Eu or closes it, and its volume can be 5% too small. It also binds trivalent Eu too weakly, by about 0.6 eV for each Eu atom beyond its usual error, in our test against measurement.", "r²SCAN can choose the wrong magnetic order in a metal."], "caution": "The crystal's structure or ground state is in some doubt; see the notes after the results.", "structure": {"cell": {"a": 5.49, "c": 7.579}, "sites": [["Eu", "1a", 0, 0, 0], ["Eu", "1b", 0, 0, 0.5], ["Pt", "2c", "1/3", "2/3", 0], ["Pt", "6i", 0.5, 0, 0.301], ["B", "2d", "1/3", "2/3", 0.5]], "relaxed_in": "r²SCAN", "starting_structure": "a measured one from the Crystallography Open Database"}, "values": {"log_moment_slope_with_log_volume": 0.04, "hydrostatic_bulk_modulus_GPa": 182}, "ground_state": {"method": "r²SCAN", "program": "dft", "energy_above_hull_meV_per_atom": 0, "magnetic_order": "ferromagnetic", "kind_of_order_is_decided_in_this_method": false}, "notes_on_the_results": {"notes": ["With 2% less and more volume (steps of 0.02 in ln V), and the shape and atoms relaxed, in the same magnetic order, the pressure changes by +3.83 and −3.44 GPa, which is a bulk modulus of 182 GPa. Each 1% of volume changes a by 0.37% and c by 0.26%.", "The integral of the spin density's size, which is 1.17 μB per atom, changes by −0.07% when squeezed and by +0.07% when stretched, so d ln m/d ln V is 0.04. The net moment changes by −0.005 and +0.005 μB per formula unit.", "The remaining notes are on the crystal's structure and ground state.", "The magnetic order is undecided, since the lowest states are too close to rank with confidence."]}, "run_times": {"this_property": ["r²SCAN relaxation in a fixed cell, 5 runs (12 atoms, 567 k-points, spin-polarised): from 43 s (1 step) to 98 s (3 steps) on 16 vCPUs (AMD EPYC), summing to 5.9 min."]}}